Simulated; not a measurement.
{"formula": "CdIrAsO6", "space_group": "P-31c", "property": "orbital make-up of the electronic states", "method": {"name": "r²SCAN, with Löwdin's projections of the states", "program": "our DFT code", "known_error": "In our tests on 61 crystals, our DFT code and VASP agreed within 0.05 eV on a centre and 1 point on a share nine times in ten, but another choice of orbitals often changes a share by 10 to 60% of itself, and typically moves a centre by 0.1 eV, or by 0.3 for an early metal's d and 0.7 for a metal's p."}, "notes": ["Our DFT code projects the states on free atoms' orbitals, made orthogonal by Löwdin's method, and our own script averages over energy, so counts and shares are approximate.", "A shell's centre is the mean energy of the middle 80% of its filled states, over all its element's atoms, and its marks are the means around their 10% and 90% points. Its count includes its share of the bonds, so a formally empty shell has one too.", "What a shell has below the lowest energy that is counted, as in the 2s bands of N, O and F, is left out, so its count can be short.", "In our tests against measurement (in arXiv:1505.05245 and arXiv:2007.11150), r²SCAN put the d states of Zn and Cd 1.6 to 3.2 eV too high.", "Energies are from the Fermi level, and states are counted down to −12 eV, or −17 for Cd 4d and As 4s. A shell may have gaps between its marks, so its centre is a mean and needn't be a level. Weight in a distant band can pull a mark far out, and the centre too.", "Densities of states are of both spins, and are converged to about 5%, except beside narrow peaks and in dips. Those at the Fermi level are averaged over about 0.1 eV, so beside a steep edge they take in its tail.", "The rest of the states lies in shells that aren't named, such as most elements' outer s, or in no orbital, as between the atoms. Most metals' empty p shells aren't projected on, so their neighbours' counts and shares take in part of that weight.", "These states are calculated without spin–orbit coupling, which would split Ir 5d.", "The remaining notes are on the crystal's structure and ground state.", "Without a U, r²SCAN can turn an insulating oxide or halide with moments into a metal.", "The magnetic orders were compared without spin–orbit coupling, which is strong on Ir, and can change which is lowest.", "r²SCAN can give a metal moments that are too large, or that the real one lacks, and can choose the wrong order."], "caution": "The crystal's structure or ground state is in some doubt; see the notes after the results.", "values": {"filled_shells": {"Cd 4d": {"electrons_per_atom": 9.9, "centre_eV": -7.35, "lower_mark_eV": -8.2, "upper_mark_eV": -5.5}, "Ir 5d": {"electrons_per_atom": 6.4, "centre_eV": -4.38, "lower_mark_eV": -7.9, "upper_mark_eV": -0.6}, "As 4s": {"electrons_per_atom": 0.7, "centre_eV": -10.33, "lower_mark_eV": -11.0, "upper_mark_eV": -4.2}, "As 4p": {"electrons_per_atom": 1.1, "centre_eV": -6.83, "lower_mark_eV": -8.3, "upper_mark_eV": -3.6}, "O 2p": {"electrons_per_atom": 4.9, "centre_eV": -4.3, "lower_mark_eV": -7.9, "upper_mark_eV": -1.8}}, "states_at_the_fermi_level_per_eV_per_atom": 0.17, "mean_states_per_eV_per_atom_in_ranges_from_the_fermi_level": {"−1.5 to 0 eV": 0.29, "−0.3 to 0 eV": 0.13, "0 to 0.3 eV": 0.38, "0 to 1.5 eV": 0.15}, "shares_at_the_fermi_level_percent": {"Ir 5d": 52, "O 2p": 42, "As 4s": 1, "As 4p": 1, "the rest": 3}, "states_at_the_fermi_level_per_eV_per_atom_of_its_element": {"Cd 4d": 0.005, "Ir 5d": 0.82, "As 4s": 0.015, "As 4p": 0.013, "O 2p": 0.11}}, "structure": {"cell": {"a": 5.047, "c": 9.566}, "sites": [["Cd", "2b", 0, 0, 0], ["Ir", "2c", "1/3", "2/3", 0.25], ["As", "2d", "2/3", "1/3", 0.25], ["O", "12i", 0.0162, 0.3764, 0.6429]], "relaxed_in": "r²SCAN", "starting_structure": "a calculated one from the Alexandria database"}, "ground_state": {"method": "r²SCAN", "program": "our DFT code", "energy_above_hull_meV_per_atom": 49, "magnetic_order": "antiferromagnetic"}, "notes_on_the_results": {"notes": ["Within 1.5 eV of the Fermi level the density of states, per eV and atom and averaged over about 0.1 eV, is highest (0.67) at −0.65 eV. It stays above half of that from −0.93 to −0.53 eV. Within 1.5 eV of the Fermi level it is lowest (0.000) at +1.35 eV.", "The remaining notes are on the crystal's structure and ground state.", "The Ir ions lie on a symmetry axis and, by a rough count from the net moment, may have their d level partly filled. Uniform strains that split it led to no clearly lower state, but no run started from a Jahn–Teller distortion that alternates from ion to ion. So r²SCAN could have missed a gap that needs such a distortion, or an order of the orbitals or charges.", "Spin–orbit coupling takes the ground state's density of states at the Fermi level from 0.17 to 0.24 per eV per atom.", "By the formula's charges, its Ir has four 5d electrons, and in an octahedron spin–orbit coupling usually leaves such an ion with no moment (J = 0). So the real crystal may well have no moments on Ir, and no order of them. In our tests K₂OsBr₆ and Ba₂YIrO₆ kept their moments even with the coupling, though both are really non-magnetic (Warzanowski et al., doi:10.1103/PhysRevB.108.125120, 2023; and Hammerath et al., arXiv:1707.06027, 2017)."]}, "run_times": {"this_property": ["Our DFT code, r²SCAN single point with density of states (18 atoms, 256 k-points, 1,575-point k-mesh for the density of states, spin-polarised): 2.5 min on 16 vCPUs (Intel Xeon)."]}}